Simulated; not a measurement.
{"formula": "IrV3O9", "space_group": "C2/c", "property": "point defect", "of": {"defect": "interstitial V"}, "method": {"name": "HSE06 supercell at one k-point, with the atoms held where r²SCAN left them after a search in PBEsol, and corrected for its size", "program": "VASP 6.6.1, with our DFT code for the band gap and the permittivities, and pydefect 0.10.1 for the correction"}, "notes": ["Charges from +3 to −1 were calculated, in a supercell of 78 atoms whose images lie 10.1 Å apart. There, at one mean-value k-point, away from Γ, VASP relaxed 28 defect structures with PBEsol, and then, with r²SCAN, the best at each charge that the defect held. A relaxation stops, often at its first step in the second functional, once it is predicted to gain under 4 meV more in the first or 8 meV in the second, and that gain is counted. One that runs out of steps may have up to 50 meV left. The size correction (after Kumagai and Oba) uses a static permittivity of 10.7 to 13.1 by axis.", "Only its likeliest places were calculated, so a lower one may have been missed. Only the nearest neighbours are listed, so longer bonds may be left out."], "caution": "Some of these results are doubtful; see the notes after them.", "structure": {"cell": {"a": 14.072, "b": 6.981, "c": 10.053, "beta": 126}, "sites": [["Ir", "4c", 0.25, 0.25, 0], ["V", "4e", 0, 0.4746, 0.25], ["V", "8f", 0.1221, 0.1002, 0.1814], ["O", "4a", 0, 0, 0], ["O", "8f", 0.0732, 0.327, 0.1953], ["O", "8f", 0.1026, 0.3922, 0.9095], ["O", "8f", 0.1619, 0.0392, 0.8418], ["O", "8f", 0.2314, 0.1254, 0.1613]], "relaxed_in": "r²SCAN", "starting_structure": "a calculated one from the Alexandria database"}, "values": {"host_band_gap_eV": 1.67, "stable_charges": [2, 1, 0], "transition_levels": [{"charges": "+2/+1", "above_valence_band_eV": 0.3, "below_conduction_band_eV": 1.37}, {"charges": "+1/0", "above_valence_band_eV": 0.5, "below_conduction_band_eV": 1.17}]}, "ground_state": {"method": "r²SCAN", "program": "our DFT code", "energy_above_hull_meV_per_atom": 4, "magnetic_order": "none"}, "notes_on_the_results": {"notes": ["VASP then ran HSE06 on four of the defect's structures and on the perfect cell, with the atoms held. Those are the states that were stable in r²SCAN or might become so, with any other spin that lay lowest in PBEsol but that neither of the two could hold, and the hybrid hasn't tested any other charge. The valence-band top is the perfect cell's highest level, moved by r²SCAN's step from its k-point to the true top, and the gap of 1.7 eV is HSE06's by our DFT code. These values leave out spin–orbit coupling, which narrows the ground state's gap by 0.07 eV.", "As the Fermi level rises through the gap, the defect's charge goes from +2 to +1, then 0. (+2/+1) lies 0.30 eV above the valence-band top and 1.37 eV below the conduction-band bottom. (+1/0) lies 0.50 eV above the valence-band top and 1.17 eV below the conduction-band bottom. No negative state was found to be stable in the gap.", "Counting from the valence-band top, the study from r²SCAN's energies, in the same gap, has (+2/+1) at 0.52 eV; (+1/0) at 1.08 eV.", "At a charge of +2, with one unpaired electron and 84% of the atoms' spin on two V, it has 6 O at 1.97 to 2.17 Å, and 2 O atoms have moved 0.6 to 0.9 Å off their sites. At a charge of +1, with two unpaired electrons and 69% of the atoms' spin on two V, it has 6 O at 2.10 to 2.18 Å, and 2 O atoms have moved 0.6 to 0.8 Å off their sites. At a charge of 0, with three unpaired electrons and 89% of the atoms' spin on four V, it has 6 O at 1.96 to 2.22 Å, and one O atom has moved 0.9 Å towards it.", "At a charge of +1, HSE06 leaves a force of 1.8 eV/Å, net of any in the perfect cell, on an atom, so that state might gain up to some tenths of an eV by relaxing.", "At a charge of +1 at least one starting structure didn't settle, or rearranged the whole cell, and is left out. Where V has a partly filled d or f shell, its levels are less sure, since its structures and spins come from semilocal functionals, and a hybrid too can misplace such a shell.", "In r²SCAN another spin lay about as low at a charge of +2 and +1. The hybrid may not have been run with that spin, so such a charge may be more stable than it seems here.", "The charge +1 is stable by only 0.10 eV, which is within this method's error, so it may not be stable at all.", "The remaining notes are on the crystal's structure and ground state.", "In our tests on compounds of Rh, Ir, Pd, Pt or Au with oxygen or a halogen, so narrow a gap in r²SCAN was typically 45 to 65% narrower than HSE06's, which may itself be too wide."], "on_the_method": {"known_error": "This sort of defect wasn't checked systematically, but donors' levels deeper than 0.1 eV were 0.3 eV from measured ones on average, and anion vacancies' 0.5 eV."}}, "run_times": {"this_property": ["Our DFT code, r²SCAN single point (26 atoms, 30 k-points): 15 s on 4 vCPUs (Intel Xeon).", "Our DFT code, HSE06 single point with band energies (26 atoms, 45 k-points, bands at 3 k-points): 7.9 min on 16 vCPUs (Intel Xeon).", "Our DFT code, r²SCAN single point with band energies (26 atoms, 60 k-points, bands at 4 k-points): 13 s on 16 vCPUs (Intel Xeon).", "Our DFT code, r²SCAN DFPT Γ-point phonons, permittivity and Born charges with their ground state (26 atoms, 60 k-points, further k-points of its own for the field's response): 5.2 min on 16 vCPUs (Intel Xeon).", "pydefect, finite-size charge corrections, 33 runs: 1 to 3 s each on 4 vCPUs (AMD EPYC), summing to 74 s.", "Its runs, timed or not, include those on the perfect crystal, and the semilocal search for the defect's structures."]}}